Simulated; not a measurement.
{"formula": "Sc2PtAl3", "space_group": "R-3m", "property": "orbital make-up of the electronic states", "method": {"name": "r²SCAN, with Löwdin's projections of the states", "program": "our DFT code", "known_error": "In our tests on 61 crystals, our DFT code and VASP agreed within 0.05 eV on a centre and 1 point on a share nine times in ten, but another choice of orbitals often changes a share by 10 to 60% of itself, and typically moves a centre by 0.1 eV, or by 0.3 for an early metal's d and 0.7 for a metal's p."}, "notes": ["Our DFT code projects the states on free atoms' orbitals, made orthogonal by Löwdin's method, and our own script averages over energy, so counts and shares are approximate.", "A shell's centre is the mean energy of the middle 80% of its filled states, over all its element's atoms, and its marks are the means around their 10% and 90% points. Its count includes its share of the bonds, so a formally empty shell has one too.", "Energies are from the Fermi level, and states are counted down to −12 eV, or −17 for Sc 3d and Al 3p. A shell may have gaps between its marks, so its centre is a mean and needn't be a level. Weight in a distant band can pull a mark far out, and the centre too.", "Densities of states are of both spins, and are converged to about 5%, except beside narrow peaks and in dips. Those at the Fermi level are averaged over about 0.1 eV, so beside a steep edge they take in its tail.", "The rest of the states lies in shells that aren't named, such as most elements' outer s, or in no orbital, as between the atoms. Most metals' empty p shells aren't projected on, so their neighbours' counts and shares take in part of that weight.", "The d shell of Sc is wide enough to take in part of the neighbours' states, so its weight in the filled states and at the Fermi level can be too high.", "These states are calculated without spin–orbit coupling, which would split Pt 5d."], "caution": "The crystal's structure or ground state is in some doubt; see the notes after the results.", "values": {"filled_shells": {"Sc 3d": {"electrons_per_atom": 1.8, "centre_eV": -1.71, "lower_mark_eV": -5.2, "upper_mark_eV": -0.2}, "Pt 5d": {"electrons_per_atom": 9.0, "centre_eV": -4.18, "lower_mark_eV": -5.5, "upper_mark_eV": -2.2}, "Al 3p": {"electrons_per_atom": 2.5, "centre_eV": -3.46, "lower_mark_eV": -7.4, "upper_mark_eV": -0.8}}, "states_at_the_fermi_level_per_eV_per_atom": 0.66, "mean_states_per_eV_per_atom_in_ranges_from_the_fermi_level": {"−1.5 to 0 eV": 0.53, "−0.3 to 0 eV": 0.59, "0 to 0.3 eV": 0.8, "0 to 1.5 eV": 0.6}, "shares_at_the_fermi_level_percent": {"Sc 3d": 60, "Al 3p": 19, "Pt 5d": 6, "the rest": 15}, "states_at_the_fermi_level_per_eV_per_atom_of_its_element": {"Sc 3d": 1.19, "Pt 5d": 0.25, "Al 3p": 0.25}}, "structure": {"cell": {"a": 5.311, "c": 12.735}, "sites": [["Sc", "6c", 0, 0, 0.3742], ["Pt", "3a", 0, 0, 0], ["Al", "9d", 0.5, 0, 0.5]], "relaxed_in": "r²SCAN", "starting_structure": "a calculated one from the Alexandria database"}, "ground_state": {"method": "r²SCAN", "program": "our DFT code", "energy_above_hull_meV_per_atom": 18, "magnetic_order": "none", "kind_of_order_is_decided_in_this_method": false}, "notes_on_the_results": {"notes": ["Within 1.5 eV of the Fermi level the density of states, per eV and atom and averaged over about 0.1 eV, is highest (0.86) at +0.15 eV. It stays above half of that from −1.98 to +1.23 eV, which reaches beyond those 1.5 eV. Within 1.5 eV of the Fermi level it is lowest (0.31) at +1.35 eV.", "The remaining notes are on the crystal's structure and ground state.", "The crystal lies 18 meV per atom above another structure of this formula, one from OQMD in space group P6_3/mmc.", "The magnetic order is undecided, since the lowest states are too close to rank with confidence."]}, "run_times": {"this_property": ["Our DFT code, r²SCAN single point with density of states (6 atoms, 8×8×8 k-mesh, 15×15×15 k-mesh for the density of states): 9 s on 16 vCPUs (Intel Xeon)."]}}